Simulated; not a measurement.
{"formula": "Zr3NiO", "space_group": "Cmcm", "property": "Raman spectrum", "method": {"name": "harmonic modes at Γ, from force constants by perturbation theory in r²SCAN", "program": "The DFT code, with our own scripts for the modes and their symmetries", "known_error": "In our tests on 8 metals, half of 23 measured Raman lines were met within 2.1%, but three were 13 to 15% off."}, "notes": ["The lines' areas aren't calculated.", "The k-points can move a metal's low modes far: in our tests a denser mesh raised one by half in one metal, and made a large imaginary one real in another."], "caution": "Some of these results are doubtful; see the notes after them.", "structure": {"cell": {"a": 3.334, "b": 10.944, "c": 8.79}, "sites": [["Zr", "4c", 0, 0.0658, 0.25], ["Zr", "8f", 0, 0.3649, 0.0595], ["Ni", "4c", 0, 0.7558, 0.25], ["O", "4a", 0, 0, 0]], "relaxed_in": "r²SCAN", "starting_structure": "a calculated one from the Materials Project"}, "values": {"lines_allowed_by_symmetry": 12, "strongest_line_cm-1": null, "strongest_line_percent_of_area": null, "strongest_line_efficiency_1e-9_per_cm_per_sr": null, "total_efficiency_1e-9_per_cm_per_sr": null, "lines": [{"frequency_cm-1": 113, "symmetry": "B3g", "kinetic_energy_and_motion": "Zr 71%, Ni 29%"}, {"frequency_cm-1": 123, "symmetry": "Ag", "kinetic_energy_and_motion": "Zr 72%, Ni 28%"}, {"frequency_cm-1": 124, "symmetry": "B1g", "kinetic_energy_and_motion": "Zr 65%, Ni 35%"}, {"frequency_cm-1": 133, "symmetry": "B2g", "kinetic_energy_and_motion": "Zr 100%"}, {"frequency_cm-1": 145, "symmetry": "B1g", "kinetic_energy_and_motion": "Zr 82%, Ni 18%"}, {"frequency_cm-1": 161, "symmetry": "Ag", "kinetic_energy_and_motion": "Zr 57%, Ni 43%"}, {"frequency_cm-1": 168, "symmetry": "B3g", "kinetic_energy_and_motion": "Ni 71%, Zr 29%"}, {"frequency_cm-1": 175, "symmetry": "B3g", "kinetic_energy_and_motion": "Zr 100%"}, {"frequency_cm-1": 186, "symmetry": "B1g", "kinetic_energy_and_motion": "Zr 53%, Ni 47%"}, {"frequency_cm-1": 200, "symmetry": "Ag", "kinetic_energy_and_motion": "Zr 72%, Ni 28%"}, {"frequency_cm-1": 214, "symmetry": "Ag", "kinetic_energy_and_motion": "Zr 98%"}, {"frequency_cm-1": 225, "symmetry": "B3g", "kinetic_energy_and_motion": "Zr 100%"}], "optical_modes_by_where_symmetry_allows_them": {"Raman": "4Ag + 3B1g + B2g + 4B3g", "infrared": "5B1u + 5B2u + 3B3u", "neither Raman nor infrared": "2Au"}}, "ground_state": {"method": "r²SCAN", "program": "dft", "energy_above_hull_meV_per_atom": 0, "magnetic_order": "none"}, "notes_on_the_results": {"notes": ["In r²SCAN the crystal has no gap, so any laser would be in resonance.", "A separate calculation of its harmonic spectrum, by frozen waves, found no imaginary mode at its own wavevectors."]}, "run_times": {"this_property": ["r²SCAN DFPT Γ-point phonons with their ground state (10 atoms, 600 k-points): 20 min on 16 vCPUs (AMD EPYC)."]}}